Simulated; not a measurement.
{"formula": "BaAl2O(BO3)2", "space_group": "R32", "property": "point defect", "of": {"defect": "interstitial H"}, "method": {"name": "HSE06 supercell at one k-point, with the atoms held where r²SCAN left them after a search in PBEsol, and corrected for its size", "program": "VASP 6.6.1, with our DFT code for the band gap and the permittivities, and pydefect 0.10.1 for the correction", "known_error": "Hydrogen's levels were 0.09 eV from measured ones on average in eight semiconductors, though in wide gaps it came out deep where a shallow state is also seen."}, "notes": ["Charges from +1 to −1 were calculated, in a supercell of 48 atoms whose images lie 10.0 Å apart. There, at one mean-value k-point, away from Γ, VASP relaxed eleven defect structures with PBEsol, and then, with r²SCAN, the best at each charge that the defect held. A relaxation stops, often at its first step in the second functional, once it is predicted to gain under 4 meV more in the first or 8 meV in the second, and that gain is counted. One that runs out of steps may have up to 50 meV left. The size correction (after Kumagai and Oba) uses a static permittivity of 4.9 to 6.2 by axis.", "Only its likeliest places were calculated, so a lower one may have been missed. Only the nearest neighbours are listed, so longer bonds may be left out.", "The remaining notes are on the crystal's structure and ground state.", "The gap in r²SCAN is typically 20 to 30% too narrow, by our tests."], "caution": "Some of these results are doubtful; see the notes after them.", "structure": {"cell": {"a": 5.022, "c": 24.519}, "sites": [["Ba", "3a", 0, 0, 0], ["Al", "6c", 0, 0, 0.4315], ["B", "6c", 0, 0, 0.2632], ["O", "3b", 0, 0, 0.5], ["O", "18f", 0.0269, 0.5748, 0.9328]], "relaxed_in": "r²SCAN", "starting_structure": "a calculated one from the Materials Project"}, "values": {"host_band_gap_eV": 6.39, "stable_charges": [1, -1], "transition_levels": [{"charges": "+1/-1", "above_valence_band_eV": 3.94, "below_conduction_band_eV": 2.44}]}, "ground_state": {"method": "r²SCAN", "program": "our DFT code", "energy_above_hull_meV_per_atom": 18, "magnetic_order": "none"}, "notes_on_the_results": {"notes": ["VASP then ran HSE06 on three of the defect's structures and on the perfect cell, with the atoms held. Those are the states that were stable in r²SCAN or might become so, and the hybrid hasn't tested any other charge. The valence-band top is the perfect cell's highest level, moved by r²SCAN's step from its k-point to the true top, and the gap of 6.4 eV is HSE06's by our DFT code.", "As the Fermi level rises through the gap, the defect's charge goes from +1 to −1. (+1/−1) lies 3.94 eV above the valence-band top and 2.44 eV below the conduction-band bottom. It takes more than one electron at once (negative U), and there the charge 0 lies 1.55 eV higher.", "Counting from the valence-band top, the study from r²SCAN's energies, in the same gap, has (+1/−1) at 3.87 eV.", "At a charge of +1, it has 1 O at 0.98 Å. At a charge of −1, it has 1 B at 1.23 Å.", "HSE06 often makes so wide a gap too narrow, by a few tenths of an eV or, in the widest, by over 2 eV, so levels may lie further from one edge or both than is given, and one just inside the true gap may be missed."]}, "run_times": {"this_property": ["Our DFT code, r²SCAN single point (12 atoms, 64 k-points): 7 s on 4 vCPUs (AMD EPYC).", "Our DFT code, HSE06 single point with band energies (12 atoms, 32 k-points, bands at 1 k-point): 22 s on 16 vCPUs (AMD EPYC).", "Our DFT code, r²SCAN single point with band energies (12 atoms, 108 k-points, bands at 4 k-points): 10 s on 4 vCPUs (AMD EPYC).", "Our DFT code, r²SCAN DFPT Γ-point phonons, permittivity and Born charges with their ground state (12 atoms, 64 k-points, further k-points of its own for the field's response): 19 s on 16 vCPUs (AMD EPYC).", "pydefect, finite-size charge corrections, 13 runs: 2 to 3 s each on 4 vCPUs, summing to 29 s.", "Its runs, timed or not, include those on the perfect crystal, and the semilocal search for the defect's structures."]}}